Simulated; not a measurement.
{"property": "capture of carriers at a defect's level", "host": "4H-SiC", "formula": "SiC", "space_group": "P6_3mc", "defect": "P on a site of C next to P on a site of Si", "symbol": "P_C–P_Si", "level": "(+2/+1)", "lies_on": "the hexagonal site of C and the quasi-cubic site of Si", "series": ["Capture at the levels of P_C–P_Si in 4H-SiC", "Capture at the (+2/+1) level of P_C in 4H-SiC, alone and with a neighbouring defect", "Capture at the (+2/+1) level of P_Si in 4H-SiC, alone and with a neighbouring defect"], "method": "Every value is calculated by DFT, and not measured, in our plane-wave PAW DFT code. Each is under its method's name: the screened hybrid HSE06; DD-r²SCAN, which is r²SCAN with a share of 1/ε∞ = 0.151 of unscreened exact exchange; the middle-range hybrid HISS; or plain r²SCAN, whose gap is too narrow. The cell has 160 sites, on r²SCAN's lattice, with a shifted 2×2×2 k-mesh and smooth cutoffs centred on 390 eV (HSE06, DD-r²SCAN, HISS and r²SCAN). Each charge's start came from a search of many sites, shapes and spins in r²SCAN and HSE06, on an earlier build. HSE06 relaxed those starts. To find two states that a downhill path joins, one charge's structure is then given the other charge and relaxed. Each method relaxed both states at those spins, and followed each along the line through the minima, with closed shells kept unpolarised. Lower electronic states were searched for at both minima's structures, and not at the other points. The points take a looser SCF tolerance than the default, which moved a test's energy by under 0.2 meV. Where the carrier leaves its orbital on the defect, the difference of the two curves is extended as a straight line. Levels have Kumagai and Oba's correction (Phys. Rev. B 89, 195205), and count from that method's own band edges. The ions beyond the cell are added, as a second vibration that a point charge displaces, to the relaxation energies, Huang–Rhys factors, light, barriers and cross-sections. Cross-sections follow Alkauskas, Yan and Van de Walle (Phys. Rev. B 90, 075202), on each method's anharmonic curves. All take HSE06's electron–phonon coupling with the bands within 26 meV of the edge, uncorrected for the cell's charge, and a point charge's Sommerfeld factor at HSE06's harmonic mean mass. That analysis is by our own code. There is no spin–orbit coupling, dispersion term, vibrational entropy or narrowing of the gap by vibrations.", "lab_check": {"result": "This kind missed most of the marks that were set before it was compared with measurements. Only its levels passed. The figures are HSE06's, mostly for Si, Ge and GaN, and no gate oxide or silicon nitride was checked.", "levels": "Passed in HSE06 and DD-r²SCAN, and missed in the other two. 55 of 57 were found, and missed by 0.13 eV on average (10% of the gap), and by up to 0.67. DD-r²SCAN's missed by 0.13, HISS's by 0.18 and r²SCAN's by 0.28. Differences within a host missed by 0.14 eV, which is 90% of their mean size, though those over 0.2 eV had the right sign in 93% of pairs. The only three in oxides (Ga₂O₃ and ZnO) were all about 0.4 eV too shallow (34 to 71% of their depth). HSE06's gaps of GaN and AlN are 8% too narrow, and the other hybrids' 5 to 16% too wide. Oxides' gaps may be further off.", "relaxation_energies": "Missed. 20 were too large by 0.17 eV on average (53% of the measured mean), as an offset and not a factor, and the other hybrids' were larger still. In GaN about 0.07 eV of that comes from how the measured ones are defined. Changes within a host were good to 28%, and those over 0.1 eV had the right sign in 96% of pairs. Ten phonon energies were 37% too low, largely as they leave out the ions beyond the cell.", "light": "Missed. All 16 energies were too low, by 0.45 eV on average (17%; DD-r²SCAN's missed by 12% and HISS's by 11%) and by up to 1.3 in ZnO, though changes over 0.2 eV within a host all had the right sign. Ten widths in GaN were within 11% on average, but their order was unreliable.", "cross_sections": "Missed badly. 30 of 44 got a value. The 16 that release under three times their relaxation energy were off by a median factor of 10, and by up to 10⁵. The other 14 were off by a median factor of about 6,000, and by up to 10¹⁰ or more, nearly all too low, as were all 7 at attractive centres.", "barriers": "Missed. The cross-sections' own had a value for only 11, which missed by 0.02 eV on average, or as much as their size. Of the 16 classical barriers on the curves, 8 were under 0.1 eV, and the rest were 0.12 to 2.3 eV. So a high barrier or a small cross-section here doesn't show that the real capture is slow."}, "known_error": "A random sample, of 69 levels of 25 defects, was repeated in HSE06 in a cell about twice as large, at one k-point. In gaps over 2 eV the levels moved by 0.3% of the gap on average, the relaxation energies by 1.5% of their mean and the barriers by 5% of theirs. In narrower gaps those were 1.3%, 7% and 27%, the last mostly in a few cases. Cross-sections typically moved under twofold, but at worst by over 10⁵ (in Ge). By the later, fuller set of those repeats, about one in nine distances between the minima, and one in seven Huang–Rhys factors, moved by 10% or more. Searching 26 crossings in all coordinates changed their barriers by about 20% of their mean, and lowered 5 by over 0.1 eV. In a small cell, VASP's HSE06 repeated 172 sums of the two relaxation energies to 0.3% of their mean in the wider gaps, and to 0.5% in the narrower. In one more it ended in another electronic state, and was 55% higher. A barrier that rests on an extended curve is rough. Searching 61 defects again, with three times the random moves, found a lower state at 7 of their 183 stable charges (4%).", "definitions": "Q is the mass-weighted distance along the straight line from the higher charge's minimum (x = 0) to the lower's (x = 1). A charge's relaxation energy is its energy at the other's structure above its own minimum. Its phonon energy is from the cell's curvature along Q about that minimum, and its Huang–Rhys factor counts the phonons in its relaxation. A barrier on the curves is the least classical energy at which the two states meet, with the carrier at its band's edge. Tunnelling or a crossing off the line can make a real activation energy far lower, and a repulsive centre's field adds to it. Marcus's is (released − λ)²/4λ, for the mean relaxation energy λ, where the two are within twofold. A capture is inverted if it releases more than the final charge's relaxation energy. Light's energies are vertical ones, between the level and that band's edge. They're given where they lie in the gap and both charges keep the carrier on the defect, and don't show that it glows. A width is at half height, for a Gaussian. It takes one vibration along the line for all those in the cell, and so is narrower than they would give wherever soft and stiff ones both take part. A cross-section is for direct capture by many phonons alone, into one final structure, and is the coefficient over √(3kT/m), with the density-of-states mass. It leaves out capture through excited or hydrogen-like states, other vibrations, Auger capture and light, so a real one can be far larger. The carrier is taken to be in its band, though many oxides trap holes by themselves. A host's atom between the sites, with an empty site beside it, has sometimes just swung aside by about 1 Å, with its bonds whole. A small v is a vacancy.", "notes_with_values_in_HSE06_unless_they_name_another_method": ["Some of these results are doubtful; see the notes after them."], "band_gap_eV": {"HSE06": 3.14, "DD-r²SCAN": 3.5, "HISS": 3.68, "r²SCAN": 2.61}, "level_above_valence_band_eV": {"HSE06": 2.49, "DD-r²SCAN": 2.59, "HISS": 2.88, "r²SCAN": 2.01}, "distance_between_the_minima_u½Å": {"HSE06": 1.42, "DD-r²SCAN": 1.46, "HISS": 1.47, "r²SCAN": 1.38}, "longest_move_of_an_atom_Å": {"HSE06": 0.21, "DD-r²SCAN": 0.22, "HISS": 0.22, "r²SCAN": 0.2}, "part_of_each_relaxation_energy_from_ions_beyond_the_cell_eV": 0.09, "states": [{"charge": 2, "net_spin_μB": 0, "structure_in_HSE06": "One P lies on a 4-fold site of C, with 1 P at 2.10 Å and 3 Si at 2.16 to 2.18 Å. One P lies on a 4-fold site of Si, with 3 C at 1.79 to 1.80 Å and 1 P at 2.10 Å. Those two atoms are 2.10 Å apart.", "relaxation_energy_eV": {"HSE06": 0.73, "DD-r²SCAN": 0.81, "HISS": 0.85, "r²SCAN": 0.7}, "phonon_energy_meV": {"HSE06": 53, "DD-r²SCAN": 54, "HISS": 56, "r²SCAN": 53}, "Huang_Rhys_factor": {"HSE06": 13.0, "DD-r²SCAN": 14.0, "HISS": 14.0, "r²SCAN": 12.0}}, {"charge": 1, "net_spin_μB": 1, "structure_in_HSE06": "One P lies on a 4-fold site of C, with 3 Si at 2.16 to 2.17 Å and 1 P at 2.21 Å. One P lies 0.43 Å from a 4-fold site of Si, with 3 C at 1.80 Å and 1 P at 2.21 Å. Those two atoms are 2.21 Å apart.", "relaxation_is_a_rough_one_from_an_extended_curve_in": "HSE06, DD-r²SCAN, HISS and r²SCAN", "relaxation_energy_eV": {"HSE06": 0.4, "DD-r²SCAN": 0.51, "HISS": 0.52, "r²SCAN": 0.47}, "phonon_energy_meV": {"HSE06": 41, "DD-r²SCAN": 45, "HISS": 46, "r²SCAN": 41}, "Huang_Rhys_factor": {"HSE06": 8.2, "DD-r²SCAN": 10.0, "HISS": 10.0, "r²SCAN": 10.0}}], "electron_capture": {"reaction": "P_C–P_Si(+2) + e⁻ → P_C–P_Si(+1)", "centre": "attractive", "energy_released_eV": {"HSE06": 0.66, "DD-r²SCAN": 0.91, "HISS": 0.8, "r²SCAN": 0.59}, "barrier_rests_on_an_extended_curve_in": "HSE06, DD-r²SCAN, HISS and r²SCAN", "barrier_on_the_curves_eV": {"HSE06": 0.06, "HISS": 0.05, "r²SCAN": 0.01}, "Marcus's_barrier_eV": {"HSE06": 0.0, "DD-r²SCAN": 0.02, "HISS": 0.0, "r²SCAN": 0.0}, "absorbed_light_that_frees_the_carrier_eV": {"HSE06": 1.38, "DD-r²SCAN": 1.72, "HISS": 1.65, "r²SCAN": 1.29}, "doubts_on_the_cross_section": "A value over 1.2e-13 cm² passes what s-wave scattering allows at 300 K, so it only shows that the capture is very fast.", "direct_multiphonon_cross_section_at_300_K_cm²": {"HSE06": 2.9e-13, "DD-r²SCAN": 1.2e-13, "HISS": 3e-13, "r²SCAN": 5.9e-13}, "its_range_among_the_hybrids_in_decades": 0.4, "in_HSE06": {"coupling_eV_per_u½Å": 0.1, "coupling_taken_at": "P_C–P_Si(+1)", "Sommerfeld_factor_at_300_K": 19.0, "coefficient_at_300_K_cm³_per_s": 5.7e-06, "cross_section_cm²": {"150 K": 5.2e-13, "450 K": 2.2e-13}, "its_activation_energy_near_300_K_eV": -0.02}}, "hole_capture": {"reaction": "P_C–P_Si(+1) + h⁺ → P_C–P_Si(+2)", "centre": "repulsive", "energy_released_eV": {"HSE06": 2.49, "DD-r²SCAN": 2.59, "HISS": 2.88, "r²SCAN": 2.01}, "Marcus's_barrier_eV": {"HSE06": 1.64, "DD-r²SCAN": 1.41, "HISS": 1.76, "r²SCAN": 0.87}, "emitted_light_eV": {"HSE06": 1.76, "DD-r²SCAN": 1.79, "HISS": 2.03, "r²SCAN": 1.31}, "its_width_at_0_K_eV": {"HSE06": 0.52, "DD-r²SCAN": 0.54, "HISS": 0.56, "r²SCAN": 0.51}, "doubts_on_the_cross_section": "In HSE06 the capture releases over three times its relaxation energy, where one vibration gives far too little, and other routes usually take over.", "direct_multiphonon_cross_section_at_300_K_cm²": {"HSE06": "under 1e-24", "DD-r²SCAN": "under 1e-24", "HISS": "under 1e-24", "r²SCAN": 2.2e-22}, "in_HSE06": {"coupling_eV_per_u½Å": 0.038, "coupling_taken_at": "P_C–P_Si(+1)", "Sommerfeld_factor_at_300_K": 0.0028}}, "agreement_between_methods": {"the_level_lies": {"in the gap's upper half": "HSE06, DD-r²SCAN, HISS and r²SCAN"}, "the_lower_barrier_on_the_curves_is": {"the electron's": "HSE06, DD-r²SCAN, HISS and r²SCAN"}, "the_electron's_capture_is": {"inverted": "HSE06, DD-r²SCAN, HISS and r²SCAN"}, "the_hole's_capture_is": {"inverted": "HSE06, DD-r²SCAN, HISS and r²SCAN"}, "range_of_λ_among_the_hybrids_as_percent_of_its_mean": 19}, "atoms_in_HSE06": {"orbital_that_takes_the_carrier": "By Löwdin's projections at x = 0.5 and one k-point, which can make like atoms differ, it has 20% on P2 (mostly p) and 12% on P1 (mostly p), and 10% on the half of the atoms that is furthest from the defect.", "bonds_and_near_distances_that_change_most_Å_from_+2_to_+1": ["P1–P2 2.096 → 2.208", "Si7–C3 1.934 → 1.907", "C2–Si4 1.934 → 1.908", "Si5–C1 1.934 → 1.907", "Si6–C3 1.933 → 1.907", "Si8–C1 1.945 → 1.919"], "columns": "atom | place at x = 0, in Å from the defect's middle | move to x = 1, in Å | moments at x = 0 and 1, in μB | Bader charges likewise", "nearest_atoms": ["P1 | -0.86 0.49 -0.35 | 0.08 -0.05 0.04 | 0.00 0.07 | -1.49 -1.70", "P2 | 0.86 -0.49 0.35 | 0.17 -0.10 0.07 | 0.00 0.24 | 2.08 1.89", "C1 | 0.71 -2.14 -0.33 | -0.02 -0.04 -0.02 | 0.00 0.04 | -2.60 -2.62", "C2 | 2.21 0.46 -0.33 | 0.03 0.03 -0.02 | 0.00 0.04 | -2.60 -2.62", "C3 | 0.71 -0.41 2.14 | -0.02 0.01 0.04 | 0.00 0.04 | -2.60 -2.63", "Si1 | -0.86 2.53 0.37 | 0.00 -0.04 -0.01 | 0.00 0.01 | 2.82 2.81", "Si2 | -2.62 -0.53 0.37 | 0.03 0.02 -0.01 | 0.00 0.01 | 2.82 2.81", "Si3 | -0.86 0.50 -2.53 | 0.00 0.00 0.04 | 0.00 0.01 | 2.81 2.80", "Si4 | 2.21 2.29 0.29 | -0.01 0.00 -0.01 | 0.00 0.01 | 2.86 2.86", "Si5 | -0.88 -3.06 0.29 | 0.00 0.01 -0.01 | 0.00 0.01 | 2.86 2.86", "Si6 | -0.88 -1.30 2.79 | -0.01 0.01 0.00 | 0.00 0.02 | 2.85 2.85", "Si7 | 0.69 1.41 2.80 | -0.01 0.00 0.00 | 0.00 0.02 | 2.85 2.85", "Si8 | 0.68 -2.16 -2.27 | -0.01 0.00 0.00 | 0.00 0.01 | 2.85 2.85"]}, "curves_in_HSE06": {"columns": "x | Q in u½Å | the cell's energy in eV above its own minimum, of P_C–P_Si(+2) | of P_C–P_Si(+1). Brackets mark a point that the curve leaves out, as one charge's electrons are changing their state there or before it, and a dash one that wasn't obtained.", "points": ["-1.91 | -2.71 | 2.603 | –", "-1.41 | -2.00 | 1.404 | –", "-0.93 | -1.32 | 0.605 | –", "-0.46 | -0.65 | 0.145 | (0.455)", "0.00 | 0.00 | 0.000 | (0.271)", "0.25 | 0.35 | 0.042 | 0.175", "0.50 | 0.71 | 0.164 | 0.087", "0.75 | 1.06 | 0.364 | 0.024", "1.00 | 1.42 | 0.637 | 0.000", "1.62 | 2.29 | 1.592 | 0.177", "2.12 | 3.01 | 2.610 | 0.615", "2.67 | 3.78 | 3.870 | 1.396", "3.26 | 4.62 | (5.369) | 2.577"]}, "host_crystal": {"primitive_cell_Å": ["3.0779 0.0000 0.0000", "-1.5390 2.6655 0.0000", "0.0000 0.0000 10.0772"], "supercell_matrix": [[0, 4, 0], [2, -1, -1], [-5, -2, 0]], "nearest_image_Å": 12.3, "means_over_directions_in_r²SCAN": {"optical_permittivity": 6.64, "static_permittivity": 10.0, "mean_longitudinal_optical_phonon_meV": 121}, "masses_of_one_band_and_valley_in_HSE06": {"electron": {"density_of_states": 0.35, "harmonic_mean": 0.34}, "hole": {"density_of_states": 1.6, "harmonic_mean": 0.68}}}, "notes_on_the_results": {"notes_with_values_in_HSE06_unless_they_name_another_method": ["P_C–P_Si(+1) is never the lowest charge (a negative U), by at least 0.01 eV: +2 and 0 are equal at 2.47 eV from the valence band's edge.", "In the search for starts this pair at +2 lay above its separated parts at every Fermi level, so there it isn't bound, and would last only while they can't move."]}, "run_times": ["HSE06 relaxation and search for lower electronic states in our DFT code, 3 runs (160 atoms): 19 to 22 s each on one H100.", "HSE06 in our DFT code: both charges' relaxations, the points of both curves, and the searches for lower electronic states (160 atoms): 162 s on one H100.", "HSE06 relaxation of the perfect supercell, and band edges in the primitive cell, in our DFT code (160 atoms): 12 s on one H200.", "HSE06 electron–phonon couplings with the band edges in our DFT code (160 atoms): 97 s on one H100.", "DD-r²SCAN in our DFT code: both charges' relaxations, the points of both curves, and the searches for lower electronic states (160 atoms): 179 s on one H100.", "DD-r²SCAN relaxation of the perfect supercell, and band edges in the primitive cell, in our DFT code (160 atoms): 15 s on one H100.", "HISS in our DFT code: both charges' relaxations, the points of both curves, and the searches for lower electronic states (160 atoms): 250 s on one H100.", "HISS relaxation of the perfect supercell, and band edges in the primitive cell, in our DFT code (160 atoms): 33 s on one H200.", "r²SCAN in our DFT code: both charges' relaxations, the points of both curves, and the searches for lower electronic states (160 atoms): 897 s on 32 vCPUs (AMD EPYC 9755).", "r²SCAN relaxation of the perfect supercell, and band edges in the primitive cell, in our DFT code (160 atoms): 17 s on 32 vCPUs (AMD EPYC)."]}